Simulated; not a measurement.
{"formula": "ZnCr2O4", "space_group": "Fd-3m", "property": "phonon spectrum", "method": {"name": "harmonic phonons by finite displacements in r²SCAN+U", "program": "The DFT code for the forces and phonopy 4.13 for the interpolation, with our own scripts for the force constants and sums", "known_error": "In our tests of r²SCAN on magnetic insulators, mostly with a U, the highest optical frequency at Γ, without any longitudinal shift, was typically 1% from the measured one and at worst 35% (17 crystals), and the entropy, which lacks the spins' part, up to 22% too low (4)."}, "notes": ["The force constants are from frozen waves at 4 distinct wavevectors, on a superlattice that is at least 11 Å across.", "Its magnetic state has less symmetry than its space group, as has any distortion that comes with it, which can split modes, and where it makes two kinds of one named point, the softer is listed.", "The LO–TO splitting is from Born charges and ε∞ found by perturbation theory with PBEsol+U, on the crystal as relaxed in PBEsol+U, with a U of 2.8 eV on Cr, so the longitudinal modes and the highest frequency are less sure than the rest.", "The optical frequencies at Γ are without the shift of the longitudinal modes.", "The sums over the modes are given whether or not the crystal survives to each temperature, and leave out anharmonicity, thermal expansion and the spins' part.", "An instability between the calculated wavevectors could be missed, as could a weak one to a uniform strain.", "The Debye temperature is that of a Debye spectrum with the same mean frequency, and can lie far from the usual one, which rests on the sound waves.", "The dispersion's lines are in the reciprocal axes of the conventional cell, and run from Γ up to the wave that doubles the primitive cell. A point with * is interpolated, which is least sure for the lowest branches, and can make a real mode imaginary. At ζ = 0 the longitudinal modes have their shift for that direction. The moments make some equivalent directions unlike. Each line is only one of those, and its indices don't say which.", "The remaining notes are on the crystal's structure and ground state.", "In our tests on oxides, the gap in r²SCAN with a U missed measured ones by 0.5 eV on average, and was about as often too wide as too narrow.", "r²SCAN+U can choose the wrong magnetic order, or give one to a crystal that really has none."], "caution": "The crystal's structure or ground state is in some doubt; see the notes after the results.", "values": {"has_imaginary_modes": false, "highest_frequency_cm-1": 704, "optical_frequencies_at_gamma_cm-1": [178, 182, 182, 184, 187, 187, 207, 208, 208, 305, 315, 350, 371, 371, 433, 435, 435, 448, 454, 460, 463, 464, 464, 485, 489, 489, 491, 492, 508, 508, 509, 603, 605, 605, 606, 609, 609, 654, 687], "highest_longitudinal_frequency_at_gamma_cm-1": 689, "frequencies_at_zone_boundary_cm-1": {"L": [107, 107, 135, 136, 164, 184, 188, 193, 195, 255, 268, 269, 274, 277, 297, 341, 356, 417, 432, 444, 445, 459, 460, 466, 470, 471, 478, 478, 491, 493, 546, 546, 553, 562, 588, 588, 589, 591, 630, 642, 666, 704], "X": [124, 135, 151, 151, 174, 179, 179, 184, 263, 263, 270, 275, 275, 281, 286, 300, 356, 356, 440, 444, 457, 457, 464, 464, 468, 468, 487, 488, 488, 495, 553, 562, 569, 575, 575, 579, 590, 604, 644, 644, 655, 655]}, "dispersion_cm-1": {"(ζ, 0, 0)": {"ζ = 0": [0, 0, 0, 182, 182, 184, 184, 187, 187, 207, 208, 208, 305, 315, 355, 371, 371, 433, 435, 435, 448, 454, 460, 463, 464, 464, 489, 489, 491, 492, 508, 508, 509, 564, 603, 605, 605, 609, 609, 654, 683, 687], "ζ = 1/2*": [81, 84, 141, 166, 167, 173, 189, 194, 194, 223, 228, 232, 301, 310, 338, 344, 346, 413, 441, 441, 441, 454, 461, 465, 472, 472, 472, 482, 490, 497, 524, 529, 549, 567, 591, 595, 602, 611, 623, 644, 666, 686], "ζ = 1": [124, 135, 151, 151, 174, 179, 179, 184, 263, 263, 270, 275, 275, 281, 286, 300, 356, 356, 440, 444, 457, 457, 464, 464, 468, 468, 487, 488, 488, 495, 553, 562, 569, 575, 575, 579, 590, 604, 644, 644, 655, 655]}, "(ζ, ζ, 0)": {"ζ = 0": [0, 0, 0, 180, 182, 182, 184, 187, 192, 207, 208, 208, 305, 315, 352, 371, 374, 433, 435, 435, 448, 454, 460, 463, 464, 464, 487, 489, 491, 492, 507, 508, 509, 565, 603, 605, 605, 607, 609, 654, 686, 687], "ζ = 1/2*": [98, 114, 146, 158, 166, 175, 182, 209, 215, 216, 227, 266, 277, 308, 327, 332, 346, 405, 433, 446, 446, 458, 460, 466, 469, 474, 480, 481, 484, 495, 539, 551, 553, 574, 581, 586, 592, 596, 629, 647, 662, 691], "ζ = 1": [125, 129, 152, 152, 175, 175, 178, 181, 262, 264, 267, 271, 276, 279, 282, 292, 371, 383, 439, 441, 456, 459, 463, 466, 466, 469, 485, 485, 489, 492, 555, 559, 570, 573, 575, 576, 591, 599, 639, 646, 656, 659]}, "(ζ, ζ, ζ)": {"ζ = 0": [0, 0, 0, 180, 182, 182, 184, 187, 193, 207, 208, 208, 305, 315, 352, 371, 375, 433, 435, 435, 448, 454, 460, 463, 464, 464, 486, 489, 491, 492, 507, 508, 509, 565, 603, 605, 605, 607, 609, 654, 687, 687], "ζ = 1/4*": [61, 65, 130, 163, 164, 176, 185, 189, 200, 209, 229, 229, 301, 309, 339, 354, 360, 430, 434, 439, 442, 456, 459, 464, 470, 472, 478, 479, 486, 489, 526, 528, 529, 567, 594, 597, 602, 602, 620, 647, 674, 699], "ζ = 1/2": [107, 107, 135, 136, 164, 184, 188, 193, 195, 255, 268, 269, 274, 277, 297, 341, 356, 417, 432, 444, 445, 459, 460, 466, 470, 471, 478, 478, 491, 493, 546, 546, 553, 562, 588, 588, 589, 591, 630, 642, 666, 704]}}, "density_of_states": {"bin_width_cm-1": 40, "percent_of_modes": [0, 1, 2, 6, 10, 5, 6, 6, 4, 2, 4, 18, 8, 5, 12, 3, 5, 2]}, "mean_frequency_cm-1": 404, "mean_frequency_by_element_cm-1": {"Zn": 191, "Cr": 325, "O": 496}, "debye_temperature_of_the_mean_frequency_K": 775, "widest_gap_cm-1": 8, "branch_groups": [{"branches": 30, "range_cm-1": [0, 499], "kinetic_energy_percent": {"O": 44, "Cr": 36, "Zn": 20}}, {"branches": 12, "range_cm-1": [507, 704], "kinetic_energy_percent": {"O": 89}}], "zero_point_energy_meV_per_atom": 75.1, "vibrational_free_energy_meV_per_atom": {"50 K": 75, "100 K": 74, "200 K": 68, "298 K": 56, "600 K": -16, "1000 K": -167}, "vibrational_entropy_J_per_K_mol_atoms": {"50 K": 0.5, "100 K": 2.7, "200 K": 9.0, "298 K": 15.2, "600 K": 29.8, "1000 K": 41.8}, "isochoric_heat_capacity_J_per_K_mol_atoms": {"50 K": 1.4, "100 K": 5.4, "200 K": 13.3, "298 K": 18.0, "600 K": 22.8, "1000 K": 24.1}, "isochoric_specific_heat_at_298_K_J_per_g_K": 0.54, "mean_on_site_force_constant_N_per_m": {"Zn": 170, "Cr": 382, "O": 247}, "rms_displacement_along_one_axis_at_298_K_Å": {"Zn": 0.069, "Cr": 0.056, "O": 0.066}, "rms_displacement_along_one_axis_at_0_K_Å": {"Zn": 0.039, "Cr": 0.035, "O": 0.049}}, "measured": ["The measured heat capacity is 18.37 J/(K·mol of atoms), at 298.15 K, by calorimetry (assessed by Ziemniak et al., Report LM-06K145, 2007).", "The measured standard entropy is 18.2 J/(K·mol of atoms), at 298.15 K, by adiabatic calorimetry (quoted by Ziemniak et al., Report LM-06K145, 2007).", "The measured highest Raman-active phonon that isn't an LO mode is 688 cm⁻¹, at room temperature, by Raman scattering, on a single crystal (Kant et al., Physical Review B, 2009).", "A measured heat capacity is at constant pressure, and so tends to lie above one at constant volume. It also includes any share of the spins and of the conduction electrons.", "A measured entropy includes any share of the spins and of the conduction electrons, and what expansion adds, which a value at a fixed volume leaves out.", "A measured frequency includes anharmonicity, which a harmonic one leaves out, and a mode that the measurement doesn't see can lie higher.", "Measured: heat capacity 128.6 J/(mol K) (powder, 298.15 K, DSC).", "Measured: heat capacity 20.48 J/(K·mol of atoms) (298 K).", "Measured: highest zone-centre phonon 688 cm⁻¹ (cubic spinel, single crystal, 300 K, Raman scattering).", "Measured: highest zone-centre phonon 692 cm⁻¹ (cubic spinel, single crystal, Raman scattering).", "Measured: standard entropy 128.6 J/(mol K) (298.15 K, adiabatic calorimetry)."], "structure": {"origin_choice": 2, "cell": {"a": 8.33}, "sites": [["Zn", "8a", 0.125, 0.125, 0.125], ["Cr", "16d", 0.5, 0.5, 0.5], ["O", "32e", 0.2612, 0.2612, 0.2612]], "relaxed_in": "r²SCAN+U (U = 1 eV on Cr)", "starting_structure": "a measured one from the Crystallography Open Database"}, "ground_state": {"method": "r²SCAN+U", "program": "dft", "energy_above_hull_meV_per_atom": 0, "magnetic_order": "antiferromagnetic"}, "notes_on_the_results": {"notes": ["The zone's boundary is listed only where a wave doubles the cell. The softest mode there has 45% of its kinetic energy on Cr, 29% on Zn and 26% on O, and moves the atoms mostly across the wavevector. Cr moves furthest.", "The forces are those of its calculated antiferromagnetic order at 0 K.", "The remaining notes are on the crystal's structure and ground state.", "In its magnetic order, a distortion strains the crystal by up to 0.3%, which is averaged out in the structure that is given."]}, "run_times": {"this_property": ["r²SCAN+U single point (28 atoms, 64 k-points, spin-polarised): 45 s on 4 vCPUs (AMD EPYC).", "r²SCAN+U single point, 50 runs (spin-polarised): from 18 s (28 atoms, 64 k-points) to 75 s (56 atoms, 32 k-points) on 16 vCPUs (AMD EPYC), summing to 31 min.", "PBEsol+U single point, 2 runs (28 atoms, spin-polarised): 18 s (36 k-points) and 33 s (150 k-points) on 4 vCPUs (AMD EPYC).", "PBEsol+U relaxation (28 atoms, 36 k-points, spin-polarised, 5 steps): 13 s on 16 vCPUs (AMD EPYC).", "PBEsol+U single point with band energies, 3 runs (28 atoms, 150 k-points, spin-polarised): from 20 s (bands at 19 k-points) to 38 s (bands at 65 k-points) on 16 vCPUs (AMD EPYC), summing to 86 s.", "PBEsol+U DFPT permittivity and Born charges with their ground state (28 atoms, 64 k-points, spin-polarised): 6.3 min on 16 vCPUs (AMD EPYC).", "phonopy, phonon spectrum and thermal properties from given force constants (14 atoms): 6 s on 4 vCPUs (AMD EPYC).", "phonopy, phonon density of states from given force constants (14 atoms): 3 s on 4 vCPUs (AMD EPYC).", "phonopy, phonon dispersion from given force constants (14 atoms): 2 s on 4 vCPUs (AMD EPYC).", "Together these used 11 vCPU-hours."]}}